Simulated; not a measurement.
{"formula": "RbFe2I8", "space_group": "C2/m", "property": "relaxed structure and formation energy", "method": {"name": "r²SCAN+U+rVV10 (U = 2.5 eV on Fe)", "program": "dft", "known_error": "On oxides and halides with a U in our tests, it missed measured formation enthalpies by 0.03 eV per atom and volumes by 2% on average. Its competing phases and elements may have used any of our builds. Put on one zero, their energies agreed within 0.13 meV per atom in nine of ten, but about one magnetic run in fifty ended in another state."}, "notes": ["A learned potential took the relaxation's first steps, and DFT finished it. No distortion of lower symmetry was looked for, except any that an order of spins or orbitals brings, so the crystal may be unstable against one.", "The values with spin–orbit coupling rest on a further run, with no atom moved and the spins started along c. All the others leave it out.", "The hull is built from a list of measured and predicted phases of these elements, in the same method. Most of those were relaxed by a learned potential and then loosely by DFT, which in a few left the potential's cell as it was.", "The energies of the metals with a U, and of O₂, F₂ and Cl₂, each have a shift that is fitted to measured formation enthalpies.", "A label such as I1 counts that element's sites, in the structure's order.", "The formation energy is relative to bcc Rb, Fe's fitted energy and solid I₂.", "Our list of phases has no other structure of this formula, so none was compared.", "Its gap is called direct or indirect in the zone of the magnetic cell, which is twice as large as the crystal's primitive cell and folds its bands.", "In our tests on five chlorides and bromides, the gap in r²SCAN with a U was up to 1.5 eV too narrow.", "With spin–orbit coupling a gap in r²SCAN+U+rVV10 is usually too narrow, so it needn't be nearer the real one than the gap without.", "r²SCAN+U+rVV10 can choose the wrong magnetic order, or give one to a crystal that really has none."], "caution": "Some of these results are doubtful; see the notes after them.", "structure": {"cell": {"a": 13.333, "b": 11.973, "c": 6.611, "beta": 101.23}, "sites": [["Rb", "2a", 0, 0, 0], ["Fe", "4i", 0.2385, 0, 0.6253], ["I", "4i", 0.2663, 0, 0.2561], ["I", "4i", 0.4347, 0, 0.7742], ["I", "8j", 0.1485, 0.1764, 0.7059]], "relaxed_in": "r²SCAN+U+rVV10 (U = 2.5 eV on Fe)", "before_relaxation": {"source": "a calculated one from the Alexandria database", "space_group": "C2/m", "cell": {"a": 13.563, "b": 12.752, "c": 7.341, "beta": 101.67}, "sites": [["Rb", "2a", 0, 0, 0], ["Fe", "4i", 0.2393, 0, 0.6529], ["I", "4i", 0.2582, 0, 0.3181], ["I", "4i", 0.4277, 0, 0.802], ["I", "8j", 0.1543, 0.1645, 0.739]]}}, "values": {"formation_energy_eV_per_atom": -0.414, "energy_above_hull_meV_per_atom": 150, "band_gap_eV": 0.79, "gap_is_direct": true, "least_direct_gap_eV": 0.79, "density_g_per_cm3": 3.89, "volume_Å3_per_atom": 47.05, "magnetic_order": "antiferromagnetic", "kind_of_order_is_decided_in_this_method": true, "net_moment_μB_per_formula_unit": 0.0, "formation_energy_with_spin_orbit_eV_per_atom": -0.408, "band_gap_with_spin_orbit_eV": 0.63, "dimensions_of_bonding": 2, "is_polar": false, "nearest_neighbours_Å": {"Fe–I": 2.54, "Rb–I": 3.62}, "neighbours": {"Rb": "6 I (2 at 3.62 and 4 at 3.70 Å)", "Fe": "4 I (3 at 2.54 and 1 at 2.61 Å) [FeI₄ tetrahedron, angles 92 to 114°]", "I1": "1 Fe at 2.54 Å and 1 Rb at 3.62 Å", "I2": "1 Fe at 2.61 Å and 1 I at 3.15 Å (Fe–I–I 133°)", "I3": "1 Fe at 2.54 Å and 1 Rb at 3.70 Å"}, "lowest_mixture_of_other_formulas": [{"formula": "FeI2", "space_group": "C2/m", "share_of_atoms": 0.545, "formation_energy_eV_per_atom": -0.431, "structure_is_from": "the Materials Project"}, {"formula": "RbI3", "space_group": "Pnma", "share_of_atoms": 0.364, "formation_energy_eV_per_atom": -0.905, "structure_is_from": "the Materials Project"}, {"formula": "I2", "share_of_atoms": 0.091}], "energy_above_that_mixture_meV_per_atom": 150}, "notes_on_the_results": {"notes": ["The crystal's relaxation moved far from the starting structure.", "The strongest bonds, judged by their lengths, form layers, and the shortest contact between those is I–I at 4.03 Å.", "Occupations of the d shells' natural orbitals, out of 1 for each spin, with U = 2.5 eV on Fe: Fe, majority 1.00 × 4, 0.99 and minority 0.41, 0.32, 0.25, 0.13, 0.09.", "Its band edges weren't searched for again with spin–orbit coupling, so its gap with that may be too wide."]}, "run_times": {"relaxation_and_ground_state": ["The learned potential PET-OMat, first guess at the structure, which DFT may not use (11 atoms): 13 s on 4 vCPUs (AMD EPYC).", "r²SCAN+U+rVV10 single point, 3 runs (11 atoms): from 22 s (40 k-points, light settings) to 39 s (24 k-points, spin-polarised) on 4 vCPUs (Intel Xeon), summing to 91 s.", "r²SCAN+U+rVV10 single point, 23 runs (spin-polarised): from 5 s (11 atoms, 48 k-points, light settings) to 44 s (22 atoms, 30 k-points, light settings) on 16 vCPUs, summing to 8.5 min.", "r²SCAN+U+rVV10 relaxation, 5 runs (spin-polarised): from 20 s (11 atoms, 40 k-points, 2 steps) to 75 s (22 atoms, 45 k-points, 6 steps) on 16 vCPUs (Intel Xeon), summing to 3.8 min.", "r²SCAN+U+rVV10 single point with band energies, 3 runs (22 atoms, spin-polarised): from 75 s (16 k-points, bands at 11 k-points) to 2.0 min (45 k-points, bands at 44 k-points) on 16 vCPUs (Intel Xeon), summing to 5.0 min.", "r²SCAN+U+rVV10+SOC single point with band energies (22 atoms, 16 k-points, bands at 11 k-points): 96 s on 16 vCPUs (Intel Xeon).", "Together these used 5.2 vCPU-hours."]}}